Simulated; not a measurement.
{"formula": "Bi14Mo5O36", "space_group": "C2", "property": "point defect", "of": {"defect": "Mo on Bi's site", "site": ["Bi", "4c", 0.2414, 0.0032, 0.8111]}, "method": {"name": "HSE06 supercell at one k-point, with the atoms held where r²SCAN left them after a search in PBEsol, and corrected for its size", "program": "VASP 6.6.1, with our DFT code for the band gap and the permittivities, and pydefect 0.10.1 for the correction", "known_error": "This sort of defect wasn't checked systematically, but donors' levels deeper than 0.1 eV were 0.3 eV from measured ones on average, and anion vacancies' 0.5 eV."}, "notes": ["Charges from +3 to −3 were calculated, in a supercell of 110 atoms whose images lie 10.4 Å apart. There, at one mean-value k-point, away from Γ, VASP relaxed 34 defect structures with PBEsol, and then, with r²SCAN, the best at each charge that the defect held. A relaxation stops, often at its first step in the second functional, once it is predicted to gain under 4 meV more in the first or 8 meV in the second, and that gain is counted. One that runs out of steps may have up to 50 meV left. The size correction (after Kumagai and Oba) uses a static permittivity of 28 to 43 by axis. Of two sites it is on the one that is lowest at a charge of +3, by 0.85 eV in PBEsol. Its other charges were started only there, and on another site its levels may differ. Of the seven sites that Bi has, only three were calculated.", "Each charge's spin was chosen in PBEsol, at a k-point that splits degenerate levels, so a higher one may be the true one. Places off the site weren't searched at a charge of +3, and so small an ion may lie lower at one. Only the nearest neighbours are listed, so longer bonds may be left out.", "In such a compound of Bi and Mo, HSE06's gap may be too wide as well as too narrow, and the levels' depths err with it."], "caution": "Some of these results are doubtful; see the notes after them.", "values": {"host_band_gap_eV": 3.64, "stable_charges": null, "transition_levels": [{"charges": "+3/+2", "above_valence_band_eV": null, "below_conduction_band_eV": null}, {"charges": "+2/-1", "above_valence_band_eV": null, "below_conduction_band_eV": null}, {"charges": "-1/-2", "above_valence_band_eV": null, "below_conduction_band_eV": null}]}, "structure": {"cell": {"a": 34.482, "b": 5.665, "c": 8.664, "beta": 99.48}, "sites": [["Bi", "4c", 0.0263, 0, 0.327], ["Bi", "4c", 0.0518, 0.5, 0.6067], ["Bi", "4c", 0.1049, 0.4772, 0.2676], ["Bi", "4c", 0.1301, 0.9735, 0.557], ["Bi", "4c", 0.1805, 0.0077, 0.2252], ["Bi", "4c", 0.2101, 0.5616, 0.5322], ["Bi", "4c", 0.2414, 0.0032, 0.8111], ["Mo", "2a", 0, 0.4906, 0], ["Mo", "4c", 0.0813, 0.9862, 0.94], ["Mo", "4c", 0.1611, 0.5157, 0.9007], ["O", "2b", 0, 0.2136, 0.5], ["O", "2b", 0, 0.7106, 0.5], ["O", "4c", 0.0137, 0.3199, 0.8451], ["O", "4c", 0.0393, 0.6707, 0.0896], ["O", "4c", 0.0451, 0.8552, 0.7942], ["O", "4c", 0.0683, 0.1389, 0.1049], ["O", "4c", 0.0733, 0.2666, 0.4287], ["O", "4c", 0.0764, 0.7555, 0.4466], ["O", "4c", 0.1052, 0.1895, 0.8351], ["O", "4c", 0.1181, 0.7768, 0.0165], ["O", "4c", 0.1282, 0.6139, 0.7291], ["O", "4c", 0.1497, 0.2128, 0.3777], ["O", "4c", 0.1525, 0.7272, 0.3924], ["O", "4c", 0.1559, 0.3711, 0.0839], ["O", "4c", 0.1918, 0.3157, 0.819], ["O", "4c", 0.195, 0.7467, 0.9577], ["O", "4c", 0.198, 0.9095, 0.6251], ["O", "4c", 0.2317, 0.7313, 0.3422], ["O", "4c", 0.2329, 0.2142, 0.3064]], "relaxed_in": "r²SCAN", "starting_structure": "a calculated one from the Materials Project"}, "ground_state": {"method": "r²SCAN", "program": "our DFT code", "energy_above_hull_meV_per_atom": 1, "magnetic_order": "none"}, "notes_on_the_results": {"notes": ["VASP then ran HSE06 on six of the defect's structures and on the perfect cell, with the atoms held. Those are the states that were stable in r²SCAN or might become so, and the hybrid hasn't tested any other charge. The valence-band top is the perfect cell's highest level, moved by r²SCAN's step from its k-point to the true top, and the gap of 3.6 eV is HSE06's by our DFT code. These values leave out spin–orbit coupling, which narrows the ground state's gap by 0.10 eV.", "As the Fermi level rises through the gap, the defect's charge seems to go from +3 to +2, then −1, then −2. (+3/+2) isn't settled, and came out 2.36 eV above the valence-band top and 1.28 eV below the conduction-band bottom. (+2/−1) isn't settled, and came out 2.80 eV above the valence-band top and 0.84 eV below the conduction-band bottom. It takes more than one electron at once (negative U), and there the charge +1 lies 0.37 eV higher and 0 lies 0.17 eV higher. (−1/−2) isn't settled, and came out 3.21 eV above the valence-band top and 0.42 eV below the conduction-band bottom.", "Counting from the valence-band top, the study from r²SCAN's energies, in the same gap, has (+3/+2) at 2.40 eV; (+2/−1) at 2.82 eV; (−1/−2) at 3.25 eV.", "At a charge of +3, it has 4 O at 1.73 to 1.88 Å, where Bi had 4 O at 2.08 to 2.47 Å, and lies 0.3 Å off the site, and one O atom has moved 1.8 Å off its site. At a charge of +2, with one unpaired electron and 74% of the atoms' spin on one Mo, it has 4 O at 1.74 to 1.85 Å, where Bi had 4 O at 2.08 to 2.47 Å, and lies 0.3 Å off the site, and one O atom has moved 1.8 Å off its site. At a charge of −1, with two unpaired electrons and 66% of the atoms' spin on one Mo, it has 6 O at 2.00 to 2.26 Å, where Bi had 4 O at 2.08 to 2.47 Å, and one O atom has moved 1.0 Å towards the defect's site. At a charge of −2, with one unpaired electron and 55% of the atoms' spin on one Mo, it has 6 O at 2.00 to 2.24 Å, where Bi had 4 O at 2.08 to 2.47 Å, and lies 0.3 Å off the site, and one O atom has moved 1.0 Å towards the defect's site.", "At a charge of +2, HSE06 leaves a force of 1.5 eV/Å, net of any in the perfect cell, on an atom, so that state might gain up to some tenths of an eV by relaxing.", "At a charge of 0 and −1 at least one starting structure didn't settle, or rearranged the whole cell, and is left out. It didn't settle on every site, so a lower one may have been missed. Where Mo has a partly filled d or f shell, its levels are less sure, since its structures and spins are r²SCAN's, and a hybrid too can misplace such a shell. At a charge of −2 the host's own atoms have taken moments in the hybrid, which the runs without spin lack. That can make it far too stable, so these levels and energies can't be trusted.", "The remaining notes are on the crystal's structure and ground state.", "Without spin–orbit coupling, a wide gap in r²SCAN of an oxide of Bi is typically within about 10% of the measured edge of absorption."]}, "run_times": {"this_property": ["Our DFT code, r²SCAN single point (55 atoms, 60 k-points): 52 s on 16 vCPUs (AMD EPYC).", "Our DFT code, HSE06 single point with band energies (55 atoms, 15 k-points, bands at 6 k-points): 11 min on 32 vCPUs (AMD EPYC).", "Our DFT code, r²SCAN single point with band energies (55 atoms, 25 k-points, bands at 4 k-points): 28 s on 16 vCPUs (AMD EPYC).", "Our DFT code, r²SCAN DFPT Γ-point phonons, permittivity and Born charges with their ground state (55 atoms, 25 k-points, further k-points of its own for the field's response): 16 min on 16 vCPUs (AMD EPYC).", "pydefect, finite-size charge corrections, 40 runs: 2 to 4 s each on 4 vCPUs, summing to 1.9 min.", "Its runs, timed or not, include those on the perfect crystal, and the semilocal search for the defect's structures."]}}